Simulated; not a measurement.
{"formula": "Sr2YS3", "space_group": "Fddd", "property": "orbital make-up of the electronic states", "method": {"name": "r²SCAN+rVV10, with Löwdin's projections of the states", "program": "our DFT code", "known_error": "In our tests on 61 crystals, our DFT code and VASP agreed within 0.05 eV on a centre and 1 point on a share nine times in ten, but another choice of orbitals often changes a share by 10 to 60% of itself, and typically moves a centre by 0.1 eV, or by 0.3 for an early metal's d and 0.7 for a metal's p."}, "notes": ["Our DFT code projects the states on free atoms' orbitals, made orthogonal by Löwdin's method, and our own script averages over energy, so counts and shares are approximate.", "A shell's centre is the mean energy of the middle 80% of its filled states, over all its element's atoms, and its marks are the means around their 10% and 90% points. Its count includes its share of the bonds, so a formally empty shell has one too.", "Energies are from the Fermi level, and states are counted down to −17 eV. A shell may have gaps between its marks, so its centre is a mean and needn't be a level. Weight in a distant band can pull a mark far out, and the centre too.", "Densities of states are of both spins, and are converged to about 5%, except beside narrow peaks and in dips. Those at the Fermi level are averaged over about 0.1 eV, so beside a steep edge they take in its tail.", "The rest of the states lies in shells that aren't named, such as most elements' outer s, or in no orbital, as between the atoms. Most metals' empty p shells aren't projected on, so their neighbours' counts and shares take in part of that weight.", "The empty d shell of Sr is projected on for the shares, and not for the counts.", "The d shells of Sr and Y are wide enough to take in part of the neighbours' states, so their weight in the filled states and at the Fermi level can be too high."], "structure": {"origin_choice": 2, "cell": {"a": 8.25, "b": 11.637, "c": 24.563}, "sites": [["Sr", "16g", 0.125, 0.125, 0.043], ["Sr", "16g", 0.125, 0.125, 0.3733], ["Y", "16g", 0.125, 0.125, 0.5414], ["S", "16e", 0.3929, 0.125, 0.125], ["S", "32h", 0.1162, 0.3669, 0.7116]], "relaxed_in": "r²SCAN+rVV10", "starting_structure": "a calculated one from the Alexandria database"}, "values": {"filled_shells": {"Y 4d": {"electrons_per_atom": 2.0, "centre_eV": null, "lower_mark_eV": null, "upper_mark_eV": -0.3}, "S 3p": {"electrons_per_atom": 5.1, "centre_eV": -4.75, "lower_mark_eV": -5.7, "upper_mark_eV": -4.0}}, "states_at_the_fermi_level_per_eV_per_atom": 0.29, "mean_states_per_eV_per_atom_in_ranges_from_the_fermi_level": {"−1.5 to 0 eV": 0.11, "−0.3 to 0 eV": 0.24, "0 to 0.3 eV": 0.34, "0 to 1.5 eV": 0.46}, "shares_at_the_fermi_level_percent": {"Y 4d": 47, "Sr 4d": 40, "S 3p": 8, "the rest": 6}, "states_at_the_fermi_level_per_eV_per_atom_of_its_element": {"Sr 4d": 0.34, "Y 4d": 0.8, "S 3p": 0.044}}, "ground_state": {"method": "r²SCAN+rVV10", "program": "our DFT code", "energy_above_hull_meV_per_atom": 35, "magnetic_order": "none"}, "notes_on_the_results": {"notes": ["Part of Y 4d lies far down, among the s bands, which pull its lower mark down to −11.9 eV, and can pull its centre too, which comes out at −4.48 eV, so neither is given as a value.", "Within 1.5 eV of the Fermi level the density of states, per eV and atom and averaged over about 0.1 eV, is highest (0.66) at the upper end of that range. Unaveraged, it is under 0.002, as in a gap or a very light band, from about −3.43 to −1.08 eV."]}, "run_times": {"this_property": ["Our DFT code, r²SCAN+rVV10 single point with density of states, 2 runs (24 atoms, 6×6×6 k-mesh, 10×10×10 k-mesh for the density of states): 2.6 to 2.8 min each on 16 vCPUs (Intel Xeon).", "Of these, the runs added for the analysis of the shells (methods run: r²SCAN+rVV10) used 45 vCPU-minutes.", "Of these, the runs added for the analysis of the Fermi level (methods run: r²SCAN+rVV10) used 42 vCPU-minutes.", "A calculation may also rest on runs that weren't added for it."]}}